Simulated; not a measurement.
{"formula": "AlZr4Se8", "space_group": "F-43m", "property": "orbital make-up of the electronic states", "method": {"name": "r²SCAN, with Löwdin's projections of the states", "program": "our DFT code", "known_error": "In our tests on 61 crystals, our DFT code and VASP agreed within 0.05 eV on a centre and 1 point on a share nine times in ten, but another choice of orbitals often changes a share by 10 to 60% of itself, and typically moves a centre by 0.1 eV, or by 0.3 for an early metal's d and 0.7 for a metal's p."}, "notes": ["Our DFT code projects the states on free atoms' orbitals, made orthogonal by Löwdin's method, and our own script averages over energy, so counts and shares are approximate.", "A shell's centre is the mean energy of the middle 80% of its filled states, over all its element's atoms, and its marks are the means around their 10% and 90% points. Its count includes its share of the bonds, so a formally empty shell has one too.", "Energies are from the Fermi level, and states are counted down to −17 eV. A shell may have gaps between its marks, so its centre is a mean and needn't be a level. Weight in a distant band can pull a mark far out, and the centre too.", "Densities of states are of both spins, and are converged to about 5%, except beside narrow peaks and in dips. Those at the Fermi level are averaged over about 0.1 eV, so beside a steep edge they take in its tail.", "The rest of the states lies in shells that aren't named, such as most elements' outer s, or in no orbital, as between the atoms. Most metals' empty p shells aren't projected on, so their neighbours' counts and shares take in part of that weight.", "These states are calculated without spin–orbit coupling, which would split Se 4p."], "values": {"filled_shells": {"Al 3p": {"electrons_per_atom": 1.6, "centre_eV": null, "lower_mark_eV": null, "upper_mark_eV": -3.5}, "Zr 4d": {"electrons_per_atom": 2.8, "centre_eV": null, "lower_mark_eV": null, "upper_mark_eV": -0.3}, "Se 4p": {"electrons_per_atom": 4.6, "centre_eV": -3.73, "lower_mark_eV": -5.5, "upper_mark_eV": -2.3}}, "states_at_the_fermi_level_per_eV_per_atom": 0.38, "mean_states_per_eV_per_atom_in_ranges_from_the_fermi_level": {"−1.5 to 0 eV": 0.15, "−0.3 to 0 eV": 0.31, "0 to 0.3 eV": 0.65, "0 to 1.5 eV": 0.51}, "shares_at_the_fermi_level_percent": {"Zr 4d": 83, "Se 4p": 13, "the rest": 3}, "states_at_the_fermi_level_per_eV_per_atom_of_its_element": {"Al 3p": 0.006, "Zr 4d": 1.02, "Se 4p": 0.081}}, "structure": {"cell": {"a": 10.844}, "sites": [["Al", "4a", 0, 0, 0], ["Zr", "16e", 0.3888, 0.3888, 0.3888], ["Se", "16e", 0.1288, 0.1288, 0.1288], ["Se", "16e", 0.6315, 0.6315, 0.6315]], "relaxed_in": "r²SCAN", "starting_structure": "a calculated one, made by putting other elements into a structure from the Materials Project or the Crystallography Open Database and relaxing it with the learned potential PET-OMat"}, "ground_state": {"method": "r²SCAN", "program": "our DFT code", "energy_above_hull_meV_per_atom": 25, "magnetic_order": "none"}, "notes_on_the_results": {"notes": ["Part of Al 3p lies far down, among the s bands, which pull its lower mark down to −14.1 eV, and can pull its centre too, which comes out at −7.71 eV, so neither is given as a value.", "Part of Zr 4d lies far down, among the s bands, which pull its lower mark down to −8.9 eV, and can pull its centre too, which comes out at −3.36 eV, so neither is given as a value.", "Within 1.5 eV of the Fermi level the density of states, per eV and atom and averaged over about 0.1 eV, is highest (0.93) at +0.80 eV. It stays above half of that from +0.58 to +1.08 eV. Unaveraged, it is under 0.002, as in a gap or a very light band, from about −1.63 to −1.33 eV."]}, "run_times": {"this_property": ["Our DFT code, r²SCAN single point with density of states (13 atoms, 6×6×6 k-mesh, 11×11×11 k-mesh for the density of states): 28 s on 16 vCPUs (AMD EPYC)."]}}